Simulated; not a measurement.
{"formula": "AgNi2F6", "space_group": "P4_2/mnm", "property": "band gap and magnetic moments under pressure", "method": {"name": "r²SCAN+U (U = 2.4 eV on Ni), from cells of slightly less and more volume with the shape and atoms relaxed, at 0 K", "program": "dft", "known_error": "In our tests of r²SCAN on nine mostly stiff crystals without moments, the gap's dE/d ln V was on average 1.0 eV from the measured one and its dE/dP 7 meV per GPa, though a soft crystal's error per GPa can be many times that, and those tests say nothing of a magnet's slopes."}, "notes": ["The remaining notes are on the crystal's structure and ground state.", "r²SCAN+U can choose the wrong magnetic order, or give one to a crystal that really has none."], "caution": "Some of these results are doubtful; see the notes after them.", "structure": {"cell": {"a": 4.727, "c": 9.803}, "sites": [["Ag", "2a", 0, 0, 0], ["Ni", "4e", 0, 0, 0.3311], ["F", "4f", 0.3137, 0.3137, 0], ["F", "8j", 0.2942, 0.2942, 0.3168]], "relaxed_in": "r²SCAN+U (U = 2.4 eV on Ni)", "starting_structure": "a calculated one from the Alexandria database"}, "values": {"gap_slope_with_pressure_meV_per_GPa": 7.2, "gap_slope_with_log_volume_eV": -0.82, "least_direct_gap_slope_with_log_volume_eV": -0.9, "log_moment_slope_with_log_volume": 0.09, "hydrostatic_bulk_modulus_GPa": 114}, "ground_state": {"method": "r²SCAN+U", "program": "dft", "energy_above_hull_meV_per_atom": 43, "band_gap_eV": 0.44, "magnetic_order": "antiferromagnetic"}, "notes_on_the_results": {"notes": ["With 2% less and more volume (steps of 0.02 in ln V), and the shape and atoms relaxed, in the same magnetic order, the pressure changes by +2.39 and −2.18 GPa, which is a bulk modulus of 114 GPa. Each 1% of volume changes a by 0.38% and c by 0.23%.", "The r²SCAN+U gap changes by +17 meV when squeezed and by −16 meV when stretched, so dE/d ln V is −0.82 eV and dE/dP is 7.2 meV per GPa.", "The least direct gap changes by +18 meV when squeezed and by −18 meV when stretched, so its dE/d ln V is −0.90 eV and its dE/dP is 7.9 meV per GPa.", "The integral of the spin density's size, which is 0.52 μB per atom, changes by −0.18% when squeezed and by +0.17% when stretched, so d ln m/d ln V is 0.09.", "Its elastic constants didn't settle whether the structure is mechanically stable, and these results are for it with its symmetry kept.", "A slope of under 1 eV in the volume is within the method's error, so even its sign is unsure.", "The remaining notes are on the crystal's structure and ground state.", "The crystal has moments on Ag, which has no U, and in our tests on such compounds the gap in r²SCAN+U was typically a third of HSE06's."]}, "run_times": {"this_property": ["r²SCAN+U relaxation in a fixed cell, 5 runs (18 atoms, 192 k-points, spin-polarised): from 16 s (1 step) to 26 s (3 steps) on 16 vCPUs (AMD EPYC), summing to 1.7 min.", "r²SCAN+U single point with band energies, 3 runs (18 atoms, 192 k-points, spin-polarised): from 18 s (bands at 29 k-points) to 21 s (bands at 41 k-points) on 16 vCPUs (AMD EPYC), summing to 57 s.", "Together these used 43 vCPU-minutes."]}}